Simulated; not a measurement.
{"title": "A matched pair for the selective deposition of HfO₂: HfCl₄, with phenol as the inhibitor, on Cu(111) and on SiO₂", "precursor": "HfCl₄ [hafnium tetrachloride]", "inhibitor": "phenol", "series": ["Selective deposition: HfCl₄ [hafnium tetrachloride], after each inhibitor, on two surfaces. The first is bare Cu(111), and the second is amorphous SiO₂ with 4.1 OH per nm²"], "method": "Plane-wave PAW DFT, on periodic slabs. Learned potentials quenched any glass and proposed the poses and paths, and r²SCAN+rVV10 refined the lowest, so it gives the structures, bond lengths and charges. The other functionals' energies are single points on those structures, with hybrids only where the slab has a gap. A lower pose or path may exist, and only a few sorts of first reaction were searched. On a layer those were up to three sorts at what is left of the surface, and one attack on the inhibitor.", "known_errors": "Such calculations failed our test of whether they predict a measured selectivity. A kinetic rule, which we fixed beforehand, turned their energies into a call of growth on one surface, on the other, or with no selectivity. It was right for 22 of 50 published cases (44%), where always saying “no selectivity” is right for 25. Of the 25 selective cases it got 6 and had 3 backwards, and it called 9 of the other 25 selective. Where all the functionals agreed it was right for 19 of 38. On 24 further cases it got 11, as does that same guess. This tests the slabs, the energies and that rule together, and says nothing of any one energy's accuracy. The simpler comparisons of rates that are given here weren't tested themselves, and neither they nor the methods' agreement should be read as a forecast of whether or where a film grows. Each surface is one small, ideal patch, which is taken to stay as it is. A rate is that of the most reactive site that was found, however scarce, so a face with few such sites can seem as reactive as one with many. Steps, grain boundaries, dirt, later reactions, the precursor's decomposition in the gas and the growth of nuclei are left out, so a ratio of first steps' rates isn't a film's selectivity. This method's transition states missed our check against measurements: r²SCAN+rVV10 put 18 of 19, mostly of small molecules on silicon and metals, lower against the gas than experiments do, and was off by 0.38 eV on average (76% of their mean size, or 3.7 decades in a rate at 250 °C), and rev-vdW-DF2 by 0.30 eV (59%). A second check judged r²SCAN+rVV10's mean errors by pass marks that we fixed beforehand. Its measurements are mostly of small molecules, and its desorptions mostly of weakly bound ones, near 200 K. The 55 free-energy barriers to desorption from metals were 22% off, mostly too high, which passes, but is no better than guessing one value for all (rev-vdW-DF2 was 30% off, mostly too low, and misses). Without Au and Ag r²SCAN+rVV10's error is 32%, which would miss. The 31 on bare oxides and graphite were 18% off, which passes (rev-vdW-DF2 was 29% off, and misses). The 20 prefactors of desorption were 1.5 decades off, mostly too high, which only just passes, but is no better than guessing one value for all. The 16 free-energy barriers to a first reaction on metals were 26% off, mostly too low, which misses (rev-vdW-DF2 was 26% off, mostly too low, and misses). The 14 free-energy barriers to a layer's decomposition on metals were 51% off, mostly too high, which misses, and is no better than guessing one value for all (rev-vdW-DF2 was 50% off, and misses). The worst was four times too high, in a perfect layer that left its fragments no free site, and 3 more layers gave no value. The 10 chances that a precursor reacts at a collision were 4.2 decades off, too high in 8, which misses, and is no better than guessing one value for all (rev-vdW-DF2 was 4.0 decades off, too high in 8, and misses). About half of those references are our estimates from the dose that saturates a face, whereas the calculation is for its best site. The 12 chances that H₂ or CH₄ reacts at a collision with a metal were 1.6 decades off, too high in 12, which passes (rev-vdW-DF2 was 1.0 decades off, too high in 10, and passes). The 43 full layers' densities were 27% off, which misses. On metals the outcome was right for 42 of 43 molecules that react on heating, and 18 of 27 that leave whole, which misses. Another 5 of its slowest cases hadn't ended. No rate was checked for a precursor of Mo, Ru or Hf, on a native oxide, or for any precursor on a layer. The SiO₂ slab isn't in its lowest form. The values here count from the slab as it was prepared, unless they say otherwise.", "definitions": "Energies are electronic ones, in eV, with no zero-point term. A binding energy, a top and a reaction energy count from the surface and the molecule apart, and are negative where they lie lower. A reaction's top is its highest saddle, or what stands in for one, and its products may lie higher still. Its barrier is that top above the whole molecule's bound state, as it's given. No barrier was searched between that state and the gas or a path's start, so the desorption barrier is taken as the binding's size. A reaction's values are those of the site where its path was followed, and its product may lie lower at another. A table of the fastest reaction's rates takes each method's own fastest at each temperature. But on a layer each reaction's way in from the gas was followed too, and gives the top where it's the harder step. A star marks what is bound to the surface, and ·H a molecule or ligand that has taken up a hydrogen.", "rates": {"about": "Rates are by transition-state theory, from each named method's energies on r²SCAN+rVV10's structures, with a value for each temperature. The spread is the range of the methods' logarithms. rev-vdW-DF2 and optB88-vdW are close kin, so their agreement shows little. Gases are ideal, with their translation, rigid rotation, symmetry number and spin. Calculated vibrations are r²SCAN+rVV10's harmonic ones, of the whole molecule and of the surface's light atoms that it engages. A small imaginary one counts as real, and any under 50 cm⁻¹ is raised to that. Vibrations from the clean face are r²SCAN+rVV10's harmonic ones for the same sort of state without the inhibitor, so they leave out any entropy that crowding takes. Estimated vibrations come from a rule of ours, which turns a gas's rigid motions into soft vibrations and is fitted to calculated ones, so their prefactors are only typical ones. On 919 calculated states, most of them outside that fit, it misses the free energy's thermal part by 12% on average (about 13-fold in a rate at 280 °C), and by far more with bulky ligands, so it's shifted to match a like calculated state where there is one. Every site is taken to cover 0.2 nm², to match the calculated one, to ignore its neighbours and to trap each molecule that strikes it while it's empty. Desorption follows from that by detailed balance. “At once” marks a constant over kT/h, about 10¹³ s⁻¹, where this theory fails and no spread is given. A reaction's rate is how fast an unreacted site is converted for good, if that were its only reaction. A product can fall back until its by-product leaves, or until a further step uses it up, which is assumed to take a second. Only the time that a site spends unreacted is counted, so a rate can exceed that step's. An H atom that splits off an arriving molecule on a metal is assumed not to return. The rate includes the wait for a molecule, so it can't exceed the collisions, and methods that all reach that limit may still differ on the barrier. Tunnelling, other conformers and a weakly bound molecule's free gliding are left out, so the spread isn't the whole error. These are single steps on an ideal face, and not rates of growth.", "celsius": [150, 250, 350], "pressures_Pa": {"precursor": 10, "inhibitor": 100}}, "surfaces": {"Cu(111)": {"is": "bare Cu(111)", "work_function_eV": {"r²SCAN+rVV10": 4.93}}, "SiO₂": {"is": "amorphous SiO₂ with 4.1 OH per nm²", "note": "This is one patch of 1.5 nm² of one glass, whose sites differ from each other and from other patches'. It has strained small rings, and hollows about 5 Å deep.", "slab's_band_edges_from_the_vacuum_eV": {"r²SCAN+rVV10": {"highest_filled": -8.15, "lowest_empty": -1.93}, "HSE06-D3(BJ)": {"highest_filled": -9.09, "lowest_empty": -1.75}}}}, "precursor_on_the_clean_surfaces": {"Cu(111)": {"cell": "0.88 nm², 64 atoms before the gas, 4×4 k-points and 510 eV", "whole_molecule": {"held_by": "4 bonds between its Hf and the face's Cu and 3 bonds between its Cl and the face's Cu", "shortest_distances_Å": {"its Hf to the face's Cu": 2.51, "its Cl to the face's Cu": 2.43}, "its_most_stretched_bond": "Hf–Cl, by 8%", "bader_charge_of_the_bound_molecule_e": -0.3, "binding_energy_eV": {"r²SCAN+rVV10": -1.24, "rev-vdW-DF2": -0.72, "optB88-vdW": -0.78, "spread": "0.52 eV (42%)"}, "vibrations": "calculated", "desorption": {"log10_prefactor_per_second_at_250_C": 16.5, "log10_rate_constant_per_second": {"r²SCAN+rVV10": [3.0, 5.6, 7.4], "rev-vdW-DF2": [9.2, 10.6, 11.6], "optB88-vdW": [8.5, 10.1, 11.1], "spread": [6.2, 5.0, 4.2]}}}, "fastest_reaction_by_r²SCAN+rVV10_at_250_C": {"equation": "HfCl₄ → HfCl₃* + Cl*", "doubts": ["Some of these results are doubtful; see the notes after them."], "sort": "scission of its Hf–Cl bond", "lengths_at_its_top_Å": {"Hf–Cl, parting": 2.95}, "bader_charge_of_the_gas's_atoms_at_its_end_e": -0.21, "reaction_energy_eV": {"r²SCAN+rVV10": -1.19, "rev-vdW-DF2": -0.71, "optB88-vdW": -0.77, "spread": "0.48 eV (40%)"}, "vibrations": "calculated", "log10_prefactor_per_second_at_250_C": 12.8, "notes_on_the_results": {"doubts": ["By r²SCAN+rVV10 at 250 °C its product mostly falls back, so its rate rests on the assumed further step, and would be higher if that is quicker, as when its parts move apart on the metal or one of them desorbs."]}}}, "SiO₂": {"whole_molecule": {"held_by": "2 bonds between its Hf and the face's O and 2 hydrogen bonds between its Cl and the face's H", "shortest_distances_Å": {"its Hf to the face's O": 2.32, "its Cl to the face's H": 2.36}, "its_most_stretched_bond": "Hf–Cl, by 6%", "bader_charge_of_the_bound_molecule_e": -0.04, "binding_energy_eV": {"r²SCAN+rVV10": -1.32, "rev-vdW-DF2": -1.03, "optB88-vdW": -1.28, "HSE06-D3(BJ)": -1.36, "ωB97M-V": -1.44, "spread": "0.41 eV (31%)"}, "vibrations": "calculated", "desorption": {"log10_prefactor_per_second_at_250_C": 17.4, "log10_rate_constant_per_second": {"r²SCAN+rVV10": [3.0, 5.7, 7.6], "rev-vdW-DF2": [6.4, 8.5, 9.9], "optB88-vdW": [3.5, 6.2, 8.0], "HSE06-D3(BJ)": [2.5, 5.4, 7.3], "ωB97M-V": [1.6, 4.6, 6.7], "spread": [4.8, 3.9, 3.2]}}}, "fastest_reaction_by_r²SCAN+rVV10_at_250_C": {"equation": "O–H* + HfCl₄ → O–HfCl₃* + HCl", "sort": "exchange of its Cl with the face's O–H", "lengths_at_its_top_Å": {"O–H, parting": 1.39, "H–Cl, forming": 1.43, "Hf–O, forming": 2.1}, "reaction_energy_with_the_by_product_in_the_gas_eV": {"r²SCAN+rVV10": -0.56, "rev-vdW-DF2": -0.43, "optB88-vdW": -0.59, "HSE06-D3(BJ)": -0.66, "ωB97M-V": -0.67, "spread": "0.24 eV (43%)"}, "desorption_barrier_of_the_by_product_eV": {"r²SCAN+rVV10": 0.5, "rev-vdW-DF2": 0.4, "optB88-vdW": 0.49, "HSE06-D3(BJ)": 0.43, "ωB97M-V": 0.49, "spread": "0.10 eV (20%)"}, "vibrations": "calculated", "log10_prefactor_per_second_at_250_C": 12.5}}}, "inhibitor_on_the_clean_surfaces": {"Cu(111)": {"cell": "0.88 nm², 64 atoms before the gas, 4×4 k-points and 540 eV", "whole_molecule": {"held_by": "no bond or hydrogen bond, going by distances", "shortest_distances_Å": {"its C to the face's Cu": 2.7}, "bader_charge_of_the_bound_molecule_e": 0.02, "binding_energy_eV": {"r²SCAN+rVV10": -0.96, "rev-vdW-DF2": -0.66, "optB88-vdW": -0.75, "spread": "0.30 eV (31%)"}, "vibrations": "calculated", "desorption": {"log10_prefactor_per_second_at_250_C": 16.4, "log10_rate_constant_per_second": {"r²SCAN+rVV10": [6.0, 8.0, 9.3], "rev-vdW-DF2": [9.6, 10.9, 11.8], "optB88-vdW": [8.5, 10.0, 11.0], "spread": [3.6, 2.9, 2.5]}}}, "fastest_reaction_by_r²SCAN+rVV10_at_250_C": {"equation": "phenol → OPh* + H*, by O–H scission", "doubts": ["Some of these results are doubtful; see the notes after them."], "sort": "scission of its O–H bond", "lengths_at_its_top_Å": {"O–H, parting": 1.42}, "bader_charge_of_the_gas's_atoms_at_its_end_e": -0.92, "vibrations": "calculated", "log10_prefactor_per_second_at_250_C": 12.1, "notes_on_the_results": {"doubts": ["By r²SCAN+rVV10 at 250 °C its H could return within a second, so its rate holds only if that H is carried off."]}}, "other_reactions": [{"equation": "phenol → C₆H₅O* + H*, by C–H scission"}]}, "SiO₂": {"whole_molecule": {"held_by": "1 hydrogen bond between its H and the face's O and 1 hydrogen bond between its O and the face's H", "shortest_distances_Å": {"its H to the face's O": 1.74, "its O to the face's H": 1.79}, "bader_charge_of_the_bound_molecule_e": 0.03, "binding_energy_eV": {"r²SCAN+rVV10": -1.14, "rev-vdW-DF2": -1.07, "optB88-vdW": -1.32, "HSE06-D3(BJ)": -1.23, "ωB97M-V": -1.16, "spread": "0.25 eV (22%)"}, "vibrations": "calculated", "desorption": {"log10_prefactor_per_second_at_250_C": 18.1, "log10_rate_constant_per_second": {"r²SCAN+rVV10": [5.8, 8.2, 9.8], "rev-vdW-DF2": [6.6, 8.8, 10.3], "optB88-vdW": [3.7, 6.5, 8.3], "HSE06-D3(BJ)": [4.7, 7.2, 9.0], "ωB97M-V": [5.5, 8.0, 9.6], "spread": [2.9, 2.3, 2.0]}}}, "fastest_reaction_by_r²SCAN+rVV10_at_250_C": {"equation": "OH* + phenol → OPh* + H₂O", "sort": "condensation of its O–H with the face's O–H group", "lengths_at_its_top_Å": {"O–H, parting": 1.28, "Si–O, parting": 1.74, "H–O, forming": 1.14, "Si–O, forming": 1.93}, "desorption_barrier_of_the_by_product_eV": {"r²SCAN+rVV10": 0.59, "rev-vdW-DF2": 0.53, "optB88-vdW": 0.58, "HSE06-D3(BJ)": 0.55, "ωB97M-V": 0.56, "spread": "0.06 eV (10%)"}, "vibrations": "calculated", "log10_prefactor_per_second_at_250_C": 13.2}, "other_reactions": [{"equation": "phenol → OPh* + H*, by O–H scission, opening one of the face's Si–O bonds", "notes_on_the_results": {"doubts": ["A path with a saddle 0.32 eV lower was passed over, for its poorer product or its other stages."]}}]}}, "inhibitor_layers": {"Cu(111)": {"form": "a layer of C₆H₅O from phenol, held by O–Cu bonds (phenol → C₆H₅O* + ½ H₂)", "molecules_in_the_cell": 7, "molecules_per_nm2": 4.7, "height_Å": 6.6, "bonds_to_the_face": {"O–Cu": {"for_each_molecule": 3.0, "mean_Å": 2.04}}, "share_of_the_face_hidden_from_above": 0.94, "widest_opening_from_above_Å": 1.5, "widest_opening_with_one_missing_Å": 2.6, "energy_of_adding_the_first_eV": {"r²SCAN+rVV10": -0.78, "rev-vdW-DF2": -0.28, "optB88-vdW": -0.31, "spread": "0.50 eV (64%)"}}, "SiO₂": {"form": "a layer of C₆H₅O from phenol, held by O–Si bonds, in place of some of the face's OH (phenol + OH* → C₆H₅O* + H₂O)", "molecules_in_the_cell": 6, "molecules_per_nm2": 4.1, "height_Å": 3.8, "bonds_to_the_face": {"O–Si": {"for_each_molecule": 1.0, "mean_Å": 1.62}}, "share_of_the_face_hidden_from_above": 0.88, "widest_opening_from_above_Å": 2.5, "widest_opening_with_one_missing_Å": 3.1, "energy_of_adding_the_first_eV": {"r²SCAN+rVV10": -0.29, "rev-vdW-DF2": -0.28, "optB88-vdW": -0.41, "HSE06-D3(BJ)": -0.39, "ωB97M-V": -0.36, "spread": "0.13 eV (45%)"}, "notes_on_the_results": {"doubts": ["By r²SCAN+rVV10 this form wouldn't be taken up in 100 s at 100 Pa and then stay for a second, between 100 and 300 °C, so the layer may not form."]}}}, "precursor_on_a_full_layer": {"Cu(111)": {"cell": "1.48 nm², with 192 atoms in the slab and its layer, 2×2 k-points and a cutoff of 540 eV", "not_searched": ["The products of scission of its Hf–Cl bond didn't keep their bonds as DFT relaxed them."], "whole_molecule": {"held_by": "no bond or hydrogen bond, going by distances", "shortest_distances_Å": {"its Cl to an inhibitor's H": 2.99}, "height_of_its_Hf_above_the_undisturbed_layer's_highest_heavy_atom_Å": 3.4, "bader_charge_of_the_bound_molecule_e": 0.01, "binding_energy_eV": {"r²SCAN+rVV10": -0.39, "rev-vdW-DF2": -0.35, "optB88-vdW": -0.52, "spread": "0.17 eV (44%)"}, "vibrations": "estimated", "desorption": {"log10_rate_constant_per_second": {"r²SCAN+rVV10": ["at once", "at once", "at once"], "rev-vdW-DF2": ["at once", "at once", "at once"], "optB88-vdW": [11.6, 12.5, "at once"]}}}}, "SiO₂": {"note": "These take the layer as given, though r²SCAN+rVV10 doesn't show it to stay at 150 or 250 or 350 °C.", "not_searched": ["The layer leaves no site for exchange of its Cl with the face's O–H."], "whole_molecule": {"held_by": "no bond or hydrogen bond, going by distances", "shortest_distances_Å": {"its Cl to an inhibitor's H": 2.84}, "height_of_its_Hf_above_the_undisturbed_layer's_highest_heavy_atom_Å": 0.3, "bader_charge_of_the_bound_molecule_e": -0.01, "binding_energy_eV": {"r²SCAN+rVV10": -0.55, "rev-vdW-DF2": -0.46, "optB88-vdW": -0.71, "HSE06-D3(BJ)": -0.68, "ωB97M-V": -0.64, "spread": "0.25 eV (45%)"}, "vibrations": "estimated", "desorption": {"log10_prefactor_per_second_at_250_C": 16.5, "log10_rate_constant_per_second": {"r²SCAN+rVV10": [11.3, 12.3, 12.9], "rev-vdW-DF2": [12.3, "at once", "at once"], "optB88-vdW": [9.3, 10.7, 11.6], "HSE06-D3(BJ)": [9.7, 11.0, 11.8], "ωB97M-V": [10.2, 11.4, 12.2], "spread": [3.0, null, null]}}}, "fastest_reaction_by_r²SCAN+rVV10_at_250_C": {"equation": "[C₆H₅O]* + HfCl₄ → Cl* + [C₆H₅O]HfCl₃, where the inhibitor's group is in square brackets", "sort": "an attack at the O that anchors the inhibitor, with a ligand going to the face's Si", "lengths_at_its_top_Å": {"Hf–Cl, parting": 2.5, "O–Si, parting": 1.8, "Hf–O, forming": 2.32, "Cl–Si, forming": 2.47}, "reaction_energy_with_the_by_product_in_the_gas_eV": {"r²SCAN+rVV10": 0.73, "rev-vdW-DF2": 0.65, "optB88-vdW": 0.82, "HSE06-D3(BJ)": 0.72, "ωB97M-V": 0.79, "spread": "0.17 eV (23%)"}, "desorption_barrier_of_the_by_product_eV": {"r²SCAN+rVV10": 0.58, "rev-vdW-DF2": 0.49, "optB88-vdW": 0.85, "HSE06-D3(BJ)": 0.73, "ωB97M-V": 0.73, "spread": "0.36 eV (62%)"}, "vibrations": "estimated", "log10_prefactor_per_second_at_250_C": 11.6}}}, "precursor_on_a_layer_with_one_molecule_missing": {"Cu(111)": {"cell": "1.48 nm², with 180 atoms in the slab and its layer, 2×2 k-points and a cutoff of 540 eV", "doubts": ["Some of these results are doubtful; see the notes after them."], "whole_molecule": {"held_by": "bonding of its Hf to the face's Cu and bonding of its Cl to the face's Cu", "shortest_distances_Å": {"its Cl to the face's Cu": 2.52, "its Hf to the face's Cu": 2.72}, "height_of_its_Hf_above_the_undisturbed_layer's_highest_heavy_atom_Å": -3.0, "bader_charge_of_the_bound_molecule_e": -0.14, "binding_energy_eV": {"r²SCAN+rVV10": -0.96, "rev-vdW-DF2": -0.44, "optB88-vdW": -0.65, "spread": "0.52 eV (54%)"}, "vibrations": "estimated", "desorption": {"log10_prefactor_per_second_at_250_C": 16.8, "log10_rate_constant_per_second": {"r²SCAN+rVV10": [6.1, 8.2, 9.5], "rev-vdW-DF2": [12.3, "at once", "at once"], "optB88-vdW": [9.8, 11.1, 12.0], "spread": [6.2, null, null]}}}, "fastest_reaction_by_r²SCAN+rVV10_at_250_C": {"equation": "[C₆H₅O]* + HfCl₄ → Cl* + [C₆H₅O]HfCl₃, where the inhibitor's group is in square brackets", "sort": "an attack at the O that anchors the inhibitor, with a ligand going to the face's Cu", "reaction_energy_with_the_by_product_in_the_gas_eV": {"r²SCAN+rVV10": -0.47, "rev-vdW-DF2": -0.54, "optB88-vdW": -0.37, "spread": "0.17 eV (36%)"}, "vibrations": "estimated", "notes_on_the_results": {"doubts": ["Its energy rises all the way to its products, with no transition state.", "In the learned potential its products didn't keep the equation's bonds while they lay together on the surface, so only their energy apart is given."]}}, "notes_on_the_results": {"doubts": ["The search moved inhibitors by up to 2.9 Å across the face, and the energies include that. No barrier to those moves was calculated, so the layer may block more than this shows."]}}, "SiO₂": {"note": "These take the layer as given, though r²SCAN+rVV10 doesn't show it to stay at 150 or 250 or 350 °C.", "whole_molecule": {"held_by": "no bond or hydrogen bond, going by distances", "shortest_distances_Å": {"its Hf to an inhibitor's C": 3.69}, "height_of_its_Hf_above_the_undisturbed_layer's_highest_heavy_atom_Å": -0.1, "bader_charge_of_the_bound_molecule_e": -0.03, "binding_energy_eV": {"r²SCAN+rVV10": -0.63, "rev-vdW-DF2": -0.53, "optB88-vdW": -0.75, "HSE06-D3(BJ)": -0.72, "ωB97M-V": -0.7, "spread": "0.22 eV (35%)"}, "vibrations": "estimated", "desorption": {"log10_prefactor_per_second_at_250_C": 16.5, "log10_rate_constant_per_second": {"r²SCAN+rVV10": [10.3, 11.5, 12.3], "rev-vdW-DF2": [11.5, 12.5, "at once"], "optB88-vdW": [8.8, 10.3, 11.3], "HSE06-D3(BJ)": [9.2, 10.6, 11.6], "ωB97M-V": [9.5, 10.9, 11.8], "spread": [2.7, 2.2, null]}}}, "fastest_reaction_by_r²SCAN+rVV10_at_250_C": {"equation": "O–H* + HfCl₄ → O–HfCl₃* + HCl", "sort": "exchange of its Cl with the face's O–H", "lengths_at_its_top_Å": {"O–H, parting": 1.45, "H–Cl, forming": 1.45, "Hf–O, forming": 2.09}, "reaction_energy_with_the_by_product_in_the_gas_eV": {"r²SCAN+rVV10": 0.16, "rev-vdW-DF2": 0.31, "optB88-vdW": 0.06, "HSE06-D3(BJ)": 0.14, "ωB97M-V": -0.1, "spread": "0.41 eV (256%)"}, "desorption_barrier_of_the_by_product_eV": "The products lie under 0.1 eV higher apart than where the path ended, which may be a strained state.", "vibrations": "calculated and from the clean face and estimated", "log10_prefactor_per_second_at_250_C": 11.4}, "other_reactions": [{"equation": "[C₆H₅O]* + HfCl₄ → Cl* + [C₆H₅O]HfCl₃, where the inhibitor's group is in square brackets", "doubts": ["Some of these results are doubtful; see the notes after them."], "r²SCAN+rVV10": {"reaction_energy_with_the_by_product_in_the_gas_eV": 0.64}, "notes_on_the_results": {"doubts": ["Its saddle is so flat that the precursor's and the reacting atoms' vibrations show no unstable mode, so it may be only a shoulder."]}}]}}, "comparison": {"about": "These are calculated steps on ideal slabs, and no forecast of whether or where a film grows, even where the methods agree. A rule that we built on such steps called 22 of 50 published cases of selective deposition rightly (44%), where always saying “no selectivity” gets 25. What follows comes from the same states as the rates above. The precursor's uptake is how often an empty site gains it for at least a second. Where the bound molecule stays that long, every collision is assumed to count, less any that a calculated saddle before that state turns back. Otherwise it's the collisions times the chance of its likeliest reaction that leaves its central atom there. It has a range where a product can fall back or carry that atom off, or where the whole molecule, if it ignored its neighbours, would fill most sites but leaves within a second, as the further step that uses that state up takes a second or no time. Where r²SCAN+rVV10 has a by-product leave within that second, its calculated exit is the further step, and gives no range. By our own criterion the inhibitor stays where a lone molecule takes the layer's form within 100 s at 100 Pa, and then can't return to the gas within a second. A form that loses an H to a metal, or an acidic one to a bare metallic nitride's N or a metal's adsorbed O (whose hop to the metal is assumed), stays instead unless it's over 0.2 eV uphill in free energy, with that H adsorbed or gone as H₂ at 0.1 Pa, and always where we lack the H's energy. The layer is then taken to be complete, unless heat removes one of its molecules, or takes one over the top of a scission on a metal (other than a β hydrogen's), within a second, which may only thin it, and the precursor then has no rate. Nor has it where a form that wouldn't last crosses such a top, or loses one of two fragments other than H, sooner than it returns to the gas. Otherwise, where no form stays the surface is taken to be clean, though a few molecules may still break there, and where only another form does, whose layer wasn't calculated, the precursor has no rate. A layer is full by our own cut-off on what a further molecule gains, and a missing molecule's site is as it was before the inhibitor came. Further bonds, cross-links and reactions of a molecule's leftover ligands are left out, and only a few sorts of loss were searched. A form that has given off a by-product is assumed not to return, though on a hydroxylated oxide it might, by taking a neighbouring OH's proton.", "the_inhibitor's_fate": {"Cu(111)": {"note": "These leave out its decomposition, which has no calculated rate.", "r²SCAN+rVV10": ["stays unless it decomposes", "stays unless it decomposes", "stays unless it decomposes"], "rev-vdW-DF2": ["stays unless it decomposes", "doesn't stay", "doesn't stay"], "optB88-vdW": ["stays unless it decomposes", "doesn't stay", "doesn't stay"]}, "SiO₂": {"note": "These leave out its decomposition, which has no calculated rate.", "r²SCAN+rVV10": ["reacts too slowly to stay", "reacts too slowly to stay", "reacts too slowly to stay"], "rev-vdW-DF2": ["reacts too slowly to stay", "reacts too slowly to stay", "reacts too slowly to stay"], "optB88-vdW": ["reacts too slowly to stay", "stays", "stays"], "HSE06-D3(BJ)": ["reacts too slowly to stay", "reacts too slowly to stay", "reacts too slowly to stay"], "ωB97M-V": ["reacts too slowly to stay", "reacts too slowly to stay", "reacts too slowly to stay"]}}, "log10_of_the_precursor's_uptake_on_Cu(111)_over_that_on_SiO₂": {"without the inhibitor": {"r²SCAN+rVV10": ["-3.0 to 0.0", "-5.5 to 0.0", "-7.1 to 0.0"], "rev-vdW-DF2": ["-8.7 to 0.1", "-9.8 to 0.4", "-10.1 to 0.9"], "optB88-vdW": ["-8.1 to 0.0", "-9.6 to 0.0", "-10.5 to 0.0"], "spread": [5.7, 4.3, 3.4]}}, "at_250_C": {"the inhibitor": "By r²SCAN+rVV10, on Cu(111) the inhibitor stays unless it decomposes, and on SiO₂ it reacts too slowly to stay. On Cu(111) the layer's form lasts only if the H that it loses is carried off. On Cu(111) no rate is given for the layer's loss by heat or H₂O. On SiO₂ the inhibitor would react in about 10^3.1 s, so a longer dose or a slightly lower barrier would leave some of it. By rev-vdW-DF2 and optB88-vdW, on Cu(111) it doesn't stay. By optB88-vdW, on SiO₂ it stays.", "without the inhibitor": "By r²SCAN+rVV10, on Cu(111) the precursor is taken up by reacting (HfCl₄ → HfCl₃* + Cl*), at about 10^-1 s⁻¹, or at about 10^4 s⁻¹ if that product, which can fall back, is used up at once. On SiO₂ the precursor is taken up by reacting (O–H* + HfCl₄ → O–HfCl₃* + HCl), at about 10^4 s⁻¹. Its calculated uptake is left undecided between the two by all 3 methods."}}}